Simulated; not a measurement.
{"formula": "CsMgPO4·6H2O", "space_group": "F-43m", "property": "dielectric response", "method": {"name": "r²SCAN perturbation theory, at 0 K", "program": "dft", "known_error": "In our tests against measurements, in r²SCAN, electronic permittivities of main-group and closed-shell compounds were typically 4% too high (65 crystals), but no tested crystal was molecular or hydrogen-bonded."}, "notes": ["Harmonic stretches of bonds to H lie several per cent above the real ones.", "The indices and the reflectance, at normal incidence, hold well below the gap and above the vibrations, and the polarisability is by Clausius and Mossotti's relation.", "Tensors have x along a and y in the plane of a and b, and a Born tensor is that of the atom at its site's listed position, with a row for each direction of the field. An element's sites are numbered in the structure's order.", "The listed frequencies are harmonic, at Γ and transverse, with each degenerate set given once, and a negative one is imaginary. Stability away from Γ wasn't calculated.", "The remaining notes are on the crystal's structure and ground state.", "The gap in r²SCAN is typically 20 to 30% too narrow, by our tests."], "caution": "Some of these results are doubtful; see the notes after them.", "values": {"static_permittivity": null, "electronic_permittivity": 2.25, "ionic_permittivity": null, "refractive_index": 1.5, "principal_refractive_indices": [1.5, 1.5, 1.5], "birefringence": 0.0, "reflectance_below_the_gap": 0.04, "electronic_polarisability_Å3_per_formula_unit": 17.7, "static_permittivity_tensor": null, "electronic_permittivity_tensor": [[2.25, 0, 0], [0, 2.25, 0], [0, 0, 2.25]], "born_charges_e": [{"site": "Cs", "mean": 1.28}, {"site": "Mg", "mean": 1.97}, {"site": "H", "mean": 0.69, "tensor": [[0.84, 0.49, -0.38], [0.49, 0.84, -0.38], [-0.28, -0.28, 0.41]]}, {"site": "P", "mean": 3.23}, {"site": "O1", "mean": -1.78, "tensor": [[-1.78, -0.34, -0.34], [-0.34, -1.78, -0.34], [-0.34, -0.34, -1.78]]}, {"site": "O2", "mean": -1.28, "tensor": [[-1.03, 0, 0], [0, -1.41, 0.45], [0, 0.45, -1.41]]}], "infrared_active_frequencies_cm-1": [31, 127, 218, 317, 444, 558, 820, 938, 991, 1654, 3157, 3246], "permittivity_that_each_adds": null, "other_optical_frequencies_cm-1": [-45, 96, 282, 294, 394, 466, 715, 783, 823, 891, 923, 933, 1630, 1724, 3130, 3147, 3328], "highest_polar_longitudinal_frequency_cm-1": 3318}, "structure": {"cell": {"a": 10.019}, "sites": [["Cs", "4a", 0, 0, 0], ["Mg", "4c", 0.25, 0.25, 0.25], ["H", "48h", 0.1922, 0.1922, 0.5117], ["P", "4b", 0.5, 0.5, 0.5], ["O", "16e", 0.5891, 0.5891, 0.5891], ["O", "24g", 0.0439, 0.25, 0.25]], "relaxed_in": "r²SCAN", "starting_structure": "a measured one from the Crystallography Open Database"}, "ground_state": {"method": "r²SCAN", "program": "dft", "energy_above_hull_meV_per_atom": 0, "magnetic_order": "none"}, "notes_on_the_results": {"notes": ["The static permittivity is too unsure to count as a result. A vibration at Γ is imaginary, at 45i cm⁻¹, so in r²SCAN the crystal would distort, unless zero-point motion or heat holds it. The ions' response holds only at a minimum. Moving the atoms along the vibration at 45i cm⁻¹ would lower the space group to I-4, R3 or Cm, or further, depending on how its components are combined. As calculated, the static permittivity would be 10.8.", "The lowest optical vibration's kinetic energy is 97% O, and the highest one's 96% H.", "By site, the lowest vibration's kinetic energy is 96% O2."]}, "run_times": {"this_property": ["r²SCAN DFPT Γ-point phonons, permittivity and Born charges with their ground state (25 atoms, 4×4×4 k-mesh, further k-points of its own for the field's response): 42 s on 16 vCPUs (AMD EPYC)."]}}